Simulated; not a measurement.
{"step": "NH3* + O* → NH2* + OH*", "face": "Pt(111)", "about": "Part of a network of reactions for the thermal atomic layer deposition of Pt on itself. The slab was cut from the crystal at rev-vdW-DF2's lattice (a = 3.954 Å), and is 6.8 Å thick, with its lowest 50% of atoms held. In rev-vdW-DF2's tests of this slab with Cl, CO and an adatom, a finer k-mesh than the energies' moved an energy of adsorption by up to 0.02 eV (1.5%), a wider cell (where the site was the same) by 0.03 eV (1.7%), and more held layers by 0.04 eV (2.7%), where the percentages are of those energies' mean size.", "method": "Plane-wave PAW DFT in our DFT code. rev-vdW-DF2 made the structures and vibrations, from starts that learned potentials proposed, and r²SCAN+rVV10, optB88-vdW and RPBE are single points on those structures. optB88-vdW is close kin to rev-vdW-DF2, so their agreement shows little, and RPBE has no dispersion, so it binds large fragments too weakly. A star marks what is adsorbed. Each fragment is alone in its cell on a clean face, where a film that grows is crowded and rough. Energies are electronic, with no zero-point energy unless they say so. The slab is Pt76, with its lowest 38 atoms held, in a cell of 1.29 nm² by 22.5 Å, with a dipole correction. Its k-mesh is 2×2 shifted for structures and 3×3 shifted for energies, which are extrapolated from a Gaussian smearing of 0.2 eV. Each energy had a search for lower electronic states. rev-vdW-DF2's also tested for a magnet, and the other methods have spin only where it found one. Wavenumbers are with the slab held still, so by the reduced mass the stretch of a bond to one of its atoms is too low, by up to about half where that atom is much the lighter. Reactants and products are each at their lowest found, and apart, from runs that aren't among those timed here. Atoms count as bonded within 1.22 times the sum of their covalent radii plus 0.1 Å, and hollows of different stacking aren't told apart.", "search": "The learned potential PET-MAD began 18 scans and 40 guesses with the bonds half made, and refined the lowest, which it also tried at 24 other places. Another learned potential climbed from 32 copies of the lowest tops. DFT tried 2 of the lowest paths, and a lower one may exist. Moves between sites and conformers are taken to be faster than the step. One calculator jumped between all these structures, which is the likely cause of any warning on its trajectory's energy.", "known_errors": ["Against 15 barriers of small molecules on Ru, Rh, Ir and NiAl, derived from measurements (three are those of functionals that match molecular beams, one of them RPBE), the mean absolute error was 0.41 eV (46% of the mean size) in rev-vdW-DF2, 0.50 (55%) in r²SCAN+rVV10, 0.35 (39%) in optB88-vdW and 0.16 (18%) in RPBE. On average rev-vdW-DF2 put the 7 from the gas 0.56 eV (77%) too low, the 5 splittings on the surface 0.29 eV (31%) too low and the 3 recombinations 0.28 eV (22%) too high. In rev-vdW-DF2, 29 differences between them of over 0.2 eV (0.87 on average) were 58% off, and 86% had the right sign. So rev-vdW-DF2 missed our pass mark (0.2 eV and 25%, with differences under 50% off and 85% right in sign). RPBE met it. Trends between faces are barely tested. No measured case had a halogen, a precursor or a large ligand, or was on Mo or a silicide.", "A random 162 steps were searched again on PET-MAD alone, about three times as hard and from another seed. In rev-vdW-DF2 its top was over 0.1 eV lower (about 14% of a typical barrier) in 24, and that much higher in 11. Only 10 of the lower ones were converged saddles that lead to the products, and those were at most 0.5 eV lower.", "As a test of the program alone, VASP made r²SCAN+rVV10 single points on the same structures for 1099 steps of smaller fragments without spin. Its barriers differed from our DFT code's by a mean 0.004 eV (0.6% of their mean size), and by at most 0.03."], "outcome": "The top is a saddle that was converged on DFT's forces, with a negative curvature along its mode. DFT relaxations from its two sides gave the structures before and after it. Those could stop at 0.05 eV/Å, so either may be a shelf and no true minimum. The saddle's mode hardly changes the reacting N–H or H–O distance, so it's mainly another motion, such as a turn, a slide or an approach to the slab.", "top_above_the_reactants_eV": {"r²SCAN+rVV10": 1.9, "optB88-vdW": 1.83, "RPBE": 1.81}, "reaction_energy_eV": {"rev-vdW-DF2": 0.59, "r²SCAN+rVV10": 0.59, "optB88-vdW": 0.61, "RPBE": 0.64, "range": "0.05 eV, 8% of their mean size (0.02 eV without RPBE)", "signs": "agree"}, "rates": {"about": "By transition-state theory, at kT/h over the highest in free energy of the top and the two sides, with no tunnelling, diffusion or count of equivalent paths. Where two fragments meet, a constant is per site, and is to be multiplied by both coverages. The adsorbate's atoms vibrate harmonically on a rigid slab, with imaginary modes and those under 50 cm⁻¹ raised to that, which understates the entropy of what is loosely bound.", "°C": [200, 300, 400], "forward": {"rev-vdW-DF2_zero_point_change_to_the_top_eV": -0.12, "rev-vdW-DF2_prefactor_over_the_top_at_300_°C_per_s": "1.4e+13", "log10_rate_constant_per_s": {"rev-vdW-DF2": [-5.7, -2.3, 0.0], "r²SCAN+rVV10": [-5.9, -2.5, -0.1], "optB88-vdW": [-5.2, -1.9, 0.4], "RPBE": [-5.0, -1.8, 0.5], "range": [0.9, 0.7, 0.6], "range_without_RPBE": [0.7, 0.6, 0.5]}}, "backward": {"rev-vdW-DF2_zero_point_change_to_the_top_eV": -0.09, "rev-vdW-DF2_prefactor_over_the_top_at_300_°C_per_s": "1.5e+14", "log10_rate_constant_per_s": {"rev-vdW-DF2": [1.3, 3.7, 5.3], "r²SCAN+rVV10": [1.1, 3.5, 5.2], "optB88-vdW": [2.0, 4.2, 5.8], "RPBE": [2.5, 4.7, 6.2], "range": [1.4, 1.2, 1.0], "range_without_RPBE": [0.9, 0.7, 0.6]}}}, "in_rev-vdW-DF2": {"apart": {"NH3*": "N to 1 Pt", "O*": "O to 3 Pt", "NH2*": "N to 2 Pt", "OH*": "O to 2 Pt"}, "along_the_path": {"before": {"eV_against_the_top_on_the_structures_mesh": -1.43, "parting_N1–H2_Å": 1.04, "forming_H2–O5_Å": 1.82, "bonded": "N to 1 Pt; O to 2 Pt"}, "top": {"eV_against_the_top_on_the_structures_mesh": 0.0, "parting_N1–H2_Å": 2.71, "forming_H2–O5_Å": 0.98, "bonded": "N to 1 Pt; O to 2 Pt"}, "after": {"eV_against_the_top_on_the_structures_mesh": -0.15, "parting_N1–H2_Å": 2.67, "forming_H2–O5_Å": 0.98, "bonded": "N to 1 Pt; O to 2 Pt"}}, "at_the_top": {"bonds_to_the_slab_Å": {"N1–Pt(s)": [2.01], "O5–Pt(s)": [2.05, 2.19]}, "own_bonds_Å": {"N1–H3": 1.03, "N1–H4": 1.03, "H2–O5": 0.98}, "bader_charge_e": -0.54, "bader_charges_e": {"N1": -0.85, "H2": 0.58, "H3": 0.35, "H4": 0.35, "O5": -0.96}, "work_function_eV": {"clean": 5.95, "with_it": 5.56}, "d_band_centre_of_the_bonded_atoms_when_clean_eV": -2.18, "largest_move_of_a_slab_atom_Å": 0.5, "wavenumbers_cm-1": "340i 32 117 144 194 311 407 497 726 804 893 1471 3279 3375 3566", "structure_Å": "N1 0.00 0.00 2.36; H2 1.34 2.36 2.20; H3 0.63 -0.76 2.65; H4 -0.95 -0.39 2.44; O5 1.68 1.84 1.43; Pt(s) 0.40 0.37 0.42; Pt(s) 3.05 2.30 -0.02"}}, "run_times": ["a search for a fragment's poses with the learned potential PET-MAD (80 atoms): 92 s on 16 vCPUs (AMD EPYC).", "a search for a step's saddles with the learned potential PET-MAD (81 atoms): 1,276 s on 16 vCPUs (AMD EPYC).", "rev-vdW-DF2 search for a saddle and its ends in our DFT code, with the learned potential PET-MAD choosing the steps (81 atoms): 17,809 s on 16 vCPUs (Intel Xeon).", "rev-vdW-DF2 relaxation of a slab in our DFT code (76 atoms): 85 s on 16 vCPUs (Intel Xeon).", "rev-vdW-DF2 single point on a slab in our DFT code, with a search for lower electronic states, 3 runs (76 to 81 atoms): 46 to 875 s each on 16 vCPUs (AMD EPYC, Intel Xeon).", "r²SCAN+rVV10 single point on a slab in our DFT code, with a search for lower electronic states, 2 runs (76 to 81 atoms): 208 to 386 s each on 16 vCPUs (AMD EPYC, Intel Xeon).", "optB88-vdW single point on a slab in our DFT code, with a search for lower electronic states, 2 runs (76 to 81 atoms): 71 to 185 s each on 16 vCPUs (AMD EPYC, Intel Xeon).", "RPBE single point on a slab in our DFT code, with a search for lower electronic states, 2 runs (76 to 81 atoms): 78 to 116 s each on 16 vCPUs (AMD EPYC, Intel Xeon).", "searches for saddles and their ends with a learned potential, and not DFT (81 atoms): 23 s on one shared H100.", "rev-vdW-DF2 force constants of an adsorbate by finite differences in our DFT code (81 atoms): 1,196 s on 16 vCPUs (Intel Xeon)."]}